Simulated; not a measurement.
{"formula": "C12H8CaN2O6", "space_group": "P2_1/c", "property": "relaxed structure and formation energy", "method": {"name": "r²SCAN+rVV10", "program": "dft", "known_error": "On molecular and organic crystals with hydrogen in our tests, none with a Hubbard U, it put 14 formation energies 0.1 eV per atom below their measured enthalpies, and made volumes 5% too small, on average. Its competing phases and elements may have used one too. Put on one zero, their energies agreed within 0.13 meV per atom in nine of ten, but about one magnetic run in fifty ended in another state."}, "notes": ["The hull is built from a list of measured and predicted phases of these elements, in the same method. Most of those were relaxed by a learned potential and then loosely by DFT, which in a few left the potential's cell as it was.", "The formation energy leaves out zero-point energy, which matters with so much hydrogen.", "An organic compound can lie far above the hull and still keep, since its bonds change only over high barriers.", "The groups are judged by their atoms' distances, and leave out bonds to metals.", "A label such as C1 counts that element's sites, in the structure's order.", "The formation energy is relative to fcc Ca, graphite, O₂ molecules, N₂ molecules and H₂ molecules.", "Our list of phases has no other structure of this formula, so none was compared.", "The gap in r²SCAN+rVV10 is typically 20 to 30% too narrow, by our tests."], "structure": {"cell": {"a": 6.859, "b": 10.884, "c": 7.878, "beta": 106.37}, "sites": [["Ca", "2a", 0, 0, 0], ["C", "4e", 0.0829, 0.2341, 0.3022], ["C", "4e", 0.2271, 0.0524, 0.4931], ["C", "4e", 0.2455, 0.1747, 0.4484], ["C", "4e", 0.3635, 0.0018, 0.6386], ["C", "4e", 0.4134, 0.2403, 0.5479], ["C", "4e", 0.4463, 0.6845, 0.8135], ["O", "4e", 0.0239, 0.6651, 0.3159], ["O", "4e", 0.0611, 0.1515, 0.8113], ["O", "4e", 0.3467, 0.5176, 0.6301], ["N", "4e", 0.475, 0.5676, 0.766], ["H", "4e", 0.1048, -0.0046, 0.4154], ["H", "4e", 0.3065, 0.7258, 0.7358], ["H", "4e", 0.3534, 0.59, 0.1865], ["H", "4e", 0.4356, 0.1642, 0.0196]], "relaxed_in": "r²SCAN+rVV10", "before_relaxation": {"source": "a measured one from the Crystallography Open Database", "space_group": "P2_1/c", "cell": {"a": 7.049, "b": 10.842, "c": 8.034, "beta": 107.83}, "sites": [["Ca", "2a", 0, 0, 0], ["C", "4e", 0.0858, 0.2356, 0.3023], ["C", "4e", 0.2299, 0.0551, 0.4962], ["C", "4e", 0.2472, 0.1767, 0.4478], ["C", "4e", 0.3683, 0.0043, 0.6391], ["C", "4e", 0.4163, 0.2417, 0.5433], ["C", "4e", 0.4429, 0.6865, 0.8206], ["O", "4e", 0.0186, 0.6652, 0.3162], ["O", "4e", 0.0586, 0.1505, 0.8122], ["O", "4e", 0.3399, 0.5198, 0.6327], ["N", "4e", 0.4706, 0.5707, 0.77], ["H", "4e", 0.121, 0.0065, 0.4296], ["H", "4e", 0.3245, 0.7299, 0.7611], ["H", "4e", 0.351, 0.5775, 0.1742], ["H", "4e", 0.4339, 0.1752, 0.0138]]}}, "values": {"formation_energy_eV_per_atom": -0.491, "energy_above_hull_meV_per_atom": 327, "cohesive_energy_eV_per_atom": 5.32, "band_gap_eV": 3.02, "gap_is_direct": true, "least_direct_gap_eV": 3.02, "density_g_per_cm3": 1.86, "volume_Å3_per_atom": 9.73, "magnetic_order": "none", "covalent_groups_of_non_metals_per_formula_unit": {"C6H4NO3": 2}, "dimensions_of_bonding": 3, "is_polar": false, "nearest_neighbours_Å": {"C–H": 1.08, "C–O": 1.26, "O–N": 1.3, "C–C": 1.37, "Ca–O": 2.32}, "neighbours": {"Ca": "6 O (2 at 2.32 and 4 at 2.34 Å) [CaO₆ octahedron, angles 85 to 95°]", "C1": "2 O at 1.26 Å (125° apart) and 1 C at 1.50 Å", "C2 and C5": "1 H at 1.08 Å and 2 C at 1.37 to 1.39 Å (C–C–C 120°)", "C3": "3 C (2 at 1.39 and 1 at 1.50 Å)", "C4 and C6": "1 H at 1.08 Å, 1 N at 1.35 to 1.36 Å and 1 C at 1.37 to 1.38 Å (N–C–C 121°)", "O1 and O2": "1 C at 1.26 Å and 1 Ca at 2.34 Å", "O3": "1 N at 1.30 Å and 1 Ca at 2.32 Å", "N": "1 O at 1.30 Å and 2 C at 1.35 and 1.36 Å", "H1, H2, H3 and H4": "1 C at 1.08 Å"}, "lowest_mixture_of_other_formulas": [{"formula": "C", "share_of_atoms": 0.345}, {"formula": "(NH4)2CO3·H2O", "space_group": "Pnma", "share_of_atoms": 0.293, "formation_energy_eV_per_atom": -0.855, "structure_is_from": "OQMD"}, {"formula": "NH4CH2O2N", "space_group": "Ibam", "share_of_atoms": 0.19, "formation_energy_eV_per_atom": -0.731, "structure_is_from": "the Materials Project"}, {"formula": "CaCO3", "space_group": "Pnma", "share_of_atoms": 0.172, "formation_energy_eV_per_atom": -2.484, "structure_is_from": "the Materials Project"}], "energy_above_that_mixture_meV_per_atom": 327}, "measured": ["Measured at 130 K: a = 7.049 Å, b = 10.842 Å, c = 8.034 Å and β = 107.83° (White et al., Crystal Growth & Design, 2014; COD 4511788). The relaxed volume is 3.5% smaller. In the measured cell, the relaxed fractional coordinates put every atom but H within 0.08 Å of its measured place, and every H within 0.21 Å. A measured place of H is often rough, above all where it was found with X-rays, which hardly see H and put it too near the atom that it is bonded to."], "notes_on_the_results": {"notes": ["DFT reaches this structure both by itself and after a learned potential has taken the relaxation's first steps. No distortion of lower symmetry was looked for, except any that an order of spins or orbitals brings, so the crystal may be unstable against one.", "No moments survive from a start with parallel spins.", "The band gap is direct, at Γ."]}, "run_times": {"relaxation_and_ground_state": ["The learned potential PET-MAD, first guess at the structure, which DFT may not use (58 atoms): 26 s on 4 vCPUs (AMD EPYC).", "r²SCAN+rVV10 single point, 3 runs (58 atoms): from 15 s (20 k-points, spin-polarised) to 22 s (90 k-points) on 16 vCPUs (AMD EPYC), summing to 57 s.", "r²SCAN+rVV10 relaxation, 3 runs (58 atoms): from 13 s (20 k-points, 2 steps) to 30 s (20 k-points, 11 steps) on 16 vCPUs (AMD EPYC), summing to 62 s.", "r²SCAN+rVV10 single point with band energies, 2 runs (58 atoms, 20 k-points): 9 s (bands at 5 k-points) and 24 s (bands at 74 k-points) on 16 vCPUs (AMD EPYC).", "Together these used 42 vCPU-minutes."]}}